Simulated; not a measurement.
{"fragment": "O", "formula": "O", "covered_by": "Si*, 24 in the cell, or 15.3 a nm²", "face": "IrSi(011)", "about": "Part of a network of reactions for the thermal atomic layer deposition of IrSi on itself. The slab was cut from the crystal at rev-vdW-DF2's lattice (a = 5.556, b = 3.295, c = 6.265 Å), and is 7.4 Å thick, with its lowest 50% of atoms held and Si outermost. In rev-vdW-DF2 it had the lowest surface energy, by only 1 to 3%, of 38 endings of 9 low-index faces that aren't polar, each in its smallest cell, at chemical potentials midway between those of the film's equilibria with its two neighbouring solids. In rev-vdW-DF2's tests of this slab with Cl, CO and an adatom, a finer k-mesh than the energies' moved an energy of adsorption by up to 0.03 eV (1.6%), and more held layers by 0.07 eV (4.1%), where the percentages are of those energies' mean size.", "method": "Plane-wave PAW DFT in our DFT code. rev-vdW-DF2 made the structures and vibrations, from starts that learned potentials proposed, and r²SCAN+rVV10, optB88-vdW and RPBE are single points on those structures. optB88-vdW is close kin to rev-vdW-DF2, so their agreement shows little. RPBE has no dispersion, so it binds large fragments too weakly, to the slab and to each other. A star marks what is adsorbed. Energies are electronic, with no zero-point energy unless they say so. PET-MAD ran with D3 dispersion. The slab is Ir48Si48, with its lowest 48 atoms held, in a cell of 1.57 nm² by 25 Å, with a dipole correction. Its k-mesh is 2×2 shifted for structures and 2×2 shifted for energies, which are extrapolated from a Gaussian smearing of 0.2 eV. Each energy had a search for lower electronic states. rev-vdW-DF2's also tested for a magnet, and the other methods have spin only where it found one. In a bond or a structure the slab's atoms are marked (s) and the layer's (l), and z is from the slab's highest atom under the layer alone. Atoms count as bonded within 1.22 times the sum of their covalent radii plus 0.1 Å, and hollows of different stacking aren't told apart. Wavenumbers are with the slab held still, so by the reduced mass the stretch of a bond to one of its atoms is too low, by up to about half where that atom is much the lighter. The layer is held still too, so the stretch of a heavy atom's bond to one of its light atoms can be several times too low. The layer serves as the surface. Its atoms stay near their places in the lowest arrangement found in which all touch the slab, and none of the slab's moves by over about 1.8 Å. Each energy is taken against that layer alone. Whatever the equation names is added to the whole layer. Whether such a layer would form, or last at a process's temperature, isn't tested here.", "the_layer_alone_in_rev-vdW-DF2": {"copies_by_their_bonds": {"Si to 2 Ir and 1 Si": 7, "Si to 1 Si": 7, "Si to 1 Ir and 1 Si": 6, "Si to 1 Ir and 2 Si": 3, "Si to 2 Ir": 1}, "contacts_of_bonding_length_between_copies": {"Si–Si": 36}}, "known_errors": ["Against 9 binding energies of H, O and small molecules on Ru, Rh and Ir, derived from measurements, the mean absolute error was 0.33 eV (29% of the mean size) in rev-vdW-DF2, 0.49 (43%) in r²SCAN+rVV10, 0.33 (29%) in optB88-vdW and 0.29 (25%) in RPBE. In rev-vdW-DF2, all of them were too strong. RPBE's error is mostly that of NH₃ and two alkanes, which it binds too weakly or not at all. In rev-vdW-DF2, 7 differences between them of over 0.2 eV (0.61 on average) were 25% off, and 100% had the right sign. So rev-vdW-DF2 missed our pass mark (0.2 eV and 25%, with differences under 50% off and 85% right in sign). Trends between faces are barely tested. No measured case had a halogen, a precursor or a large ligand, or was on Mo or a compound.", "That check is of clean faces. Among spectators only two values were checked, water's binding among O on Ru and CO's barrier to burning among O on Rh (with 0.44 of a layer, against the measured 0.5), and the mean absolute error was 0.18 eV (20% of the mean size) in rev-vdW-DF2, 0.33 (37%) in r²SCAN+rVV10, 0.18 (21%) in optB88-vdW and 0.27 (30%) in RPBE. These are too few for a pass.", "A lower arrangement may exist. A fragment that is no step's reactant has seldom had such a start.", "Of 161 random states and tops on covered faces, a search twice as long from another seed found one lower by over 0.1 eV for 29 (18%), by 1.12 eV at most, and only a higher one for 25. It found one for 1 of the 2 that had none.", "In 14 random cases with no spin in the narrower cells, VASP's r²SCAN+rVV10 gave the saddles' heights over their two ends within 0.008 eV of this program's on average (1.0% of their mean size), and 0.04 eV at worst."], "search": "The learned potential PET-MAD relaxed 32 starts. Another learned potential relaxed the lowest again, with more starts. DFT relaxed 3 of the proposed structures.", "reaction": "H2O(g) → O* + H2(g)", "its_energy_eV": {"covered": {"rev-vdW-DF2": -1.48, "r²SCAN+rVV10": -1.64, "optB88-vdW": -1.6, "RPBE": -1.12, "range": "0.52 eV, 36% of their mean size (0.16 eV without RPBE)", "signs": "agree"}, "clean": {"rev-vdW-DF2": 0.17, "r²SCAN+rVV10": 0.15, "optB88-vdW": 0.07, "RPBE": 0.47}}, "rise_from_the_clean_face_eV": {"rev-vdW-DF2": -1.65, "r²SCAN+rVV10": -1.79, "optB88-vdW": -1.67, "RPBE": -1.59, "range": "0.20 eV, 12% of their mean size (0.14 eV without RPBE)", "signs": "agree"}, "in_rev-vdW-DF2": {"bonded": "O to 2 Si", "bonded_on_the_clean_face": "O to 1 Ir and 1 Si", "bonds_to_the_slab_Å": {"O1–Si(l)": [1.69, 1.71]}, "bader_charge_e": -1.62, "work_function_eV": {"the_layer_alone": 4.74, "with_it": 4.79}, "wavenumbers_cm-1": "217 544 593", "structure_Å": "O1 0.00 0.00 2.99; Si(l) 0.33 1.27 1.89; Si(l) -0.77 -1.13 1.99"}, "doubts": ["Some of these results are doubtful; see the notes after them."], "notes_on_the_results": {"doubts": ["The layer itself may not last. In rev-vdW-DF2 a structure of it in which a copy rose out of contact with the slab lay 0.23 eV lower, and was set aside."]}, "run_times": ["a search for a fragment's layers with the learned potential PET-MAD (132 atoms): 5,184 s on 16 vCPUs (AMD EPYC).", "anneals by molecular dynamics, and relaxations with a learned potential, and not DFT (120 atoms): 86 s on one shared H100.", "relaxations with a learned potential, and not DFT, 2 runs (120 to 121 atoms): 2 to 7 s each on one shared H100.", "rev-vdW-DF2 relaxation of a slab in our DFT code, 8 runs (120 to 121 atoms): 125 to 278 s each on 16 vCPUs (AMD EPYC, Intel Xeon).", "rev-vdW-DF2 single point on a slab in our DFT code, with a search for lower electronic states, 4 runs (120 to 121 atoms): 84 to 463 s each on 16 vCPUs (AMD EPYC, Intel Xeon).", "a search for a fragment's poses with the learned potential PET-MAD (121 atoms): 107 s on 16 vCPUs (AMD EPYC).", "r²SCAN+rVV10 single point on a slab in our DFT code, with a search for lower electronic states, 2 runs (120 to 121 atoms): 218 to 372 s each on 16 vCPUs (Intel Xeon).", "optB88-vdW single point on a slab in our DFT code, with a search for lower electronic states, 2 runs (120 to 121 atoms): 53 to 91 s each on 16 vCPUs (Intel Xeon).", "RPBE single point on a slab in our DFT code, with a search for lower electronic states, 2 runs (120 to 121 atoms): 32 to 92 s each on 16 vCPUs (AMD EPYC, Intel Xeon).", "rev-vdW-DF2 force constants of an adsorbate by finite differences in our DFT code (121 atoms): 113 s on 16 vCPUs (AMD EPYC)."]}